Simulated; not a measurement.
{"formula": "LiRuO2", "space_group": "Pnnm", "property": "a calculation that gave no result", "of": {"calculation": "the spins' linear response", "settings": {"transition": "Curie", "functional": "r2SCAN"}}, "method": {"name": "the spins' linear response, for the crystal as relaxed in r²SCAN", "program": "dft"}, "notes": ["The remaining notes are on the crystal's structure and ground state.", "Without a U, r²SCAN can turn an insulating oxide or halide with moments into a metal.", "r²SCAN can give a metal moments that are too large, or that the real one lacks, and can choose the wrong order."], "caution": "The crystal's structure or ground state is in some doubt; see the notes after the results.", "structure": {"cell": {"a": 4.978, "b": 5.083, "c": 2.743}, "sites": [["Li", "2a", 0, 0, 0], ["Ru", "2c", 0, 0.5, 0], ["O", "4g", 0.3297, 0.2516, 0]], "relaxed_in": "r²SCAN", "starting_structure": "a calculated one from the Materials Project"}, "ground_state": {"method": "r²SCAN", "program": "dft", "energy_above_hull_meV_per_atom": 93, "magnetic_order": "ferromagnetic", "kind_of_order_is_decided_in_this_method": false}, "notes_on_the_results": {"notes": ["The calculation in r²SCAN gave no ordering temperature. On the response's finer mesh some of its spins lose over half of their moment, which makes it another magnetic state, so there are no values.", "The remaining notes are on the crystal's structure and ground state.", "The magnetic order is undecided, since the lowest states are too close to rank with confidence."]}, "run_times": {"this_calculation": ["r²SCAN single point (8 atoms, 224 k-points, spin-polarised, light settings): 10 s on 4 vCPUs (AMD EPYC).", "r²SCAN single point with exchange couplings (8 atoms, 1,372 k-points, spin-polarised): 17 min on 16 vCPUs (AMD EPYC).", "Together these used 4.6 vCPU-hours."]}}